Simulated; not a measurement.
{"material": "amorphous SiO₂/largely crystalline HfO₂ with an oxide layer of 75% Nb and 25% Al", "family": "dipole layers between amorphous silica and largely crystalline hafnia", "design": {"dopant": "Nb", "codopant": "Al", "share": 25}, "added_cations_1e14_per_cm2": {"Al": 1.81, "Nb": 5.44}, "method": "Learned potentials made this structure. NEP89 quenched the two films, and PET-MAD relaxed them, and then, with every mass set to 25 u, melted the middle of the stack at 5000 K, held it at 3200 K for 4.5 ps, cooled it to 1400 K in 9 ps and then to 100 K, and relaxed it. r²SCAN at 500 eV (PAW, Γ point, dipole correction) then relaxed it for up to 12 steps, towards 0.12 eV/Å. Atoms tagged 0 stayed where the potentials put them, and those tagged 2 moved as one body. The undoped stacks' and crystalline oxides' values were calculated beforehand in the DFT code, with the same PAW files. A threshold shift is the vacuum step of a blank, which is the same stack with a layer of HfO₂, less this stack's.", "check_against_measurements": "This method missed its check: for six elements, differences between mean shifts were 0.32 V off, where 0.25 was allowed and predicting no change gives 0.44. That supports a large change's direction, and not its size. The other quantities are unchecked. Measured with Al alone, in other stacks: +40 mV for each 10¹⁴/cm² (Suarez-Segovia et al., IEEE Electron Device Letters), and +0.12 V for 0.56 nm of its oxide (Zheng et al., IEEE Transactions on Electron Devices, 2022). No measured shift was compared for Nb.", "limits": "There is no silicon channel, gate metal or fixed charge, and the layer was put at the interface by hand. The potentials have no explicit long-range electrostatics. PET-MAD's energies favour large dipoles more than r²SCAN's do, so it probably exaggerates differences between layers. The slab's free faces can set its gap. The melt's height is fixed by an assumed volume for each oxide, which the added thickness mostly repeats.", "note": "This is one small glass. Its step scatters from glass to glass by 0.6 to 1.2 V, depending on the layer, so only the mean of many is a prediction. A state's shares are as the DFT code divides it among the atoms, and another division would give other shares.", "zero_of_the_shifts": "The blank only adds HfO₂ to HfO₂, which should shift nothing, yet its vacuum step lies 0.26 ± 0.05 V from that of the stack with no layer, for an unknown cause. So the zero of these shifts is unsure by about that much, and those from the blank were mostly more negative than the measured ones. This layer's mean shift is negative from the blank and positive from the stack with no layer, so the calculation doesn't show which way it moves a threshold.", "threshold_shift_of_all_cells_V": {"mean": -0.023, "standard_error": 0.067, "cells": 127, "mean_from_the_stack_with_no_layer": 0.238}, "r2SCAN": {"vacuum_step_hafnia_less_silica_eV": -1.736, "slab_gap_eV": 3.784, "highest_filled_state_shares": {"O": 0.95, "Si": 0.0, "Hf": 0.02, "Al": 0.01, "Nb": 0.01}, "lowest_empty_state_shares": {"O": 0.31, "Si": 0.01, "Hf": 0.05, "Al": 0.0, "Nb": 0.64}, "threshold_shift_V": 0.348, "largest_force_left_eV_per_angstrom": 0.145, "dopants": {"Al": {"effective_coordination_number": 4.41, "oxygen_bond_angstrom": 1.808, "share_of_its_oxygens_on_Si": 0.22, "share_of_its_oxygens_on_Hf": 0.78}, "Nb": {"effective_coordination_number": 4.73, "oxygen_bond_angstrom": 1.94, "share_of_its_oxygens_on_Si": 0.3, "share_of_its_oxygens_on_Hf": 0.59}}, "Si_O_Si_bridges": 43, "oxygens_on_one_Si": 10, "O_O_bonds": 0}, "structure_from_the_learned_potentials": {"cell_angstrom": [10.5, 10.5, 29.0], "elements": "O O O Si O O Si Si O O O O O O Si O O Si Si O O O Si O O Si Si Si Si O O O Si Si O O O O O O O O O Si O Si O O O O O O Si Si Si O Si O Si O Si O O Si O Si Si O O O O O O O Hf O O O Hf O O O Hf O O O O Hf Hf Hf O Hf Hf Hf O Hf Hf O Hf O Hf Hf O O O Hf Hf O O O O O Hf O O O Hf O O O Hf Hf O Hf O Hf Hf O O O O O O O O O Hf O O O O O O O Al O O Nb Nb Nb O Nb O O Nb O O O O O O O Al O O O O O O Nb", "tags": "00101011101100111000011000001111010101111000110011001100011111110000110021212221121112122211212111211121221221111212221222212111111222112222121211111111111111111111111111", "positions_angstrom": [[1.993, 1.491, 8.653], [4.124, 2.274, 7.256], [1.939, 9.101, 12.144], [9.264, 4.665, 5.732], [8.529, 9.125, 9.925], [5.684, 2.677, 5.225], [4.608, 9.941, 9.353], [4.218, 4.286, 10.709], [8.258, 1.165, 10.057], [8.797, 4.752, 7.287], [7.155, 8.397, 12.026], [0.884, 5.786, 9.61], [2.145, 7.383, 7.716], [10.11, 0.345, 8.409], [6.841, 5.326, 9.781], [7.857, 6.946, 14.087], [3.726, 3.564, 9.349], [0.971, 0.713, 7.646], [4.201, 2.12, 5.651], [4.209, 0.537, 5.288], [8.827, 8.846, 5.742], [4.646, 3.099, 11.709], [8.663, 10.45, 9.016], [0.707, 1.694, 6.363], [6.186, 9.282, 5.721], [2.077, 8.446, 6.484], [9.853, 7.606, 6.052], [4.667, 9.713, 6.109], [4.24, 1.54, 11.686], [2.63, 1.546, 11.934], [8.087, 4.129, 9.878], [6.503, 4.833, 8.281], [0.854, 7.152, 8.681], [1.414, 4.913, 10.913], [7.365, 2.613, 7.356], [5.529, 5.22, 10.685], [4.688, 10.034, 7.698], [3.164, 9.359, 9.799], [10.065, 8.711, 13.042], [0.816, 8.349, 9.786], [0.925, 0.338, 10.598], [10.065, 7.369, 7.678], [2.804, 2.816, 5.078], [7.881, 3.848, 8.273], [4.688, 0.82, 10.269], [1.115, 1.811, 11.307], [1.689, 9.894, 7.088], [1.978, 3.761, 7.354], [2.995, 5.232, 11.154], [7.423, 6.805, 9.949], [3.549, 8.567, 5.808], [7.71, 10.076, 7.745], [1.737, 9.415, 10.568], [0.919, 4.954, 13.977], [2.926, 2.761, 8.223], [8.186, 3.61, 5.059], [1.425, 3.113, 5.969], [5.832, 8.974, 9.803], [8.58, 1.504, 11.638], [3.693, 0.46, 15.771], [7.195, 8.334, 10.418], [5.136, 0.922, 12.932], [7.484, 2.465, 12.421], [0.945, 9.554, 13.353], [9.304, 6.249, 5.315], [7.235, 2.443, 5.733], [7.643, 9.903, 6.134], [7.726, 0.898, 5.443], [1.284, 3.305, 10.59], [10.066, 2.094, 11.802], [0.268, 4.088, 5.399], [0.856, 7.983, 5.5], [8.227, 4.789, 23.889], [9.104, 8.417, 15.486], [1.682, 3.036, 23.513], [9.368, 1.257, 20.234], [8.224, 1.29, 23.884], [0.211, 10.037, 22.127], [9.597, 8.286, 22.414], [4.067, 8.352, 20.332], [4.075, 4.734, 20.192], [0.209, 3.038, 22.125], [5.317, 1.381, 18.713], [6.84, 8.383, 19.71], [8.944, 2.266, 17.985], [2.934, 10.044, 21.929], [6.634, 5.768, 19.002], [1.683, 10.037, 23.515], [1.683, 6.536, 23.508], [6.934, 6.537, 23.516], [0.936, 1.031, 16.302], [2.54, 3.026, 19.818], [4.349, 8.289, 22.411], [2.737, 9.97, 19.848], [2.977, 8.289, 23.881], [7.989, 10.087, 19.826], [8.276, 6.62, 19.695], [9.315, 8.456, 20.274], [6.93, 3.036, 23.513], [1.096, 3.398, 14.282], [8.098, 2.851, 19.764], [8.148, 3.304, 16.411], [0.534, 1.288, 23.941], [6.75, 1.328, 20.168], [2.978, 4.786, 23.879], [9.597, 1.287, 22.413], [0.239, 1.23, 18.25], [5.786, 8.291, 23.941], [5.459, 3.036, 22.123], [9.337, 9.946, 18.13], [4.07, 1.269, 20.314], [1.468, 9.914, 18.104], [5.085, 4.746, 18.322], [2.936, 6.539, 21.925], [7.233, 10.032, 14.78], [5.462, 6.539, 22.126], [4.344, 1.286, 22.413], [0.536, 4.79, 23.939], [6.252, 8.098, 16.815], [8.185, 10.038, 21.93], [6.932, 10.037, 23.513], [9.595, 4.788, 22.414], [8.228, 8.287, 23.887], [5.228, 8.32, 18.486], [0.536, 8.284, 23.939], [2.601, 6.396, 19.881], [7.743, 9.291, 16.689], [8.26, 0.245, 12.656], [0.822, 7.592, 16.908], [3.412, 8.166, 16.536], [9.017, 4.638, 20.135], [8.184, 6.537, 21.931], [0.212, 6.537, 22.119], [5.785, 4.787, 23.938], [3.967, 2.918, 18.329], [0.923, 3.111, 18.433], [4.348, 4.787, 22.409], [5.783, 1.287, 23.939], [2.93, 3.033, 21.926], [2.976, 1.289, 23.889], [1.466, 4.752, 20.186], [8.181, 3.041, 21.929], [1.58, 8.19, 19.799], [5.464, 10.038, 22.12], [0.38, 1.876, 14.782], [1.65, 9.091, 14.728], [0.666, 0.622, 13.561], [6.799, 1.282, 13.787], [0.089, 8.251, 18.387], [8.849, 6.36, 15.841], [8.663, 7.474, 17.706], [2.43, 9.898, 16.241], [9.565, 4.812, 17.153], [1.572, 1.187, 19.872], [2.877, 6.32, 16.423], [6.568, 3.157, 18.25], [7.441, 5.171, 15.915], [4.165, 10.106, 18.369], [6.757, 10.494, 18.052], [0.768, 5.261, 12.37], [10.349, 6.46, 19.146], [2.11, 5.811, 14.771], [0.322, 4.818, 18.521], [10.086, 5.622, 14.659], [6.602, 2.303, 15.296], [4.087, 6.644, 18.467], [1.948, 5.513, 17.869], [4.356, 5.21, 16.45], [9.206, 2.289, 15.144], [8.265, 8.662, 13.574]]}, "structure_after_r2SCAN": {"cell_angstrom": [10.5, 10.5, 29.0], "elements": "O O O Si O O Si Si O O O O O O Si O O Si Si O O O Si O O Si Si Si Si O O O Si Si O O O O O O O O O Si O Si O O O O O O Si Si Si O Si O Si O Si O O Si O Si Si O O O O O O O Hf O O O Hf O O O Hf O O O O Hf Hf Hf O Hf Hf Hf O Hf Hf O Hf O Hf Hf O O O Hf Hf O O O O O Hf O O O Hf O O O Hf Hf O Hf O Hf Hf O O O O O O O O O Hf O O O O O O O Al O O Nb Nb Nb O Nb O O Nb O O O O O O O Al O O O O O O Nb", "tags": "00101011101100111000011000001111010101111000110011001100011111110000110021212221121112122211212111211121221221111212221222212111111222112222121211111111111111111111111111", "positions_angstrom": [[1.993, 1.491, 8.653], [4.124, 2.274, 7.256], [1.958, 8.976, 12.123], [9.264, 4.665, 5.732], [8.503, 9.081, 9.917], [5.684, 2.677, 5.225], [4.586, 9.925, 9.323], [4.199, 4.247, 10.73], [8.264, 1.114, 10.054], [8.797, 4.752, 7.287], [7.001, 8.343, 11.967], [0.886, 5.747, 9.546], [2.145, 7.383, 7.716], [10.11, 0.345, 8.409], [6.818, 5.287, 9.789], [7.941, 6.68, 13.75], [3.727, 3.548, 9.354], [0.971, 0.713, 7.646], [4.201, 2.12, 5.651], [4.209, 0.537, 5.288], [8.827, 8.846, 5.742], [4.622, 3.042, 11.712], [8.669, 10.411, 9.01], [0.707, 1.694, 6.363], [6.186, 9.282, 5.721], [2.077, 8.446, 6.484], [9.853, 7.606, 6.052], [4.667, 9.713, 6.109], [4.179, 1.496, 11.608], [2.579, 1.528, 11.867], [8.077, 4.111, 9.881], [6.492, 4.814, 8.282], [0.854, 7.152, 8.681], [1.363, 4.823, 10.815], [7.365, 2.613, 7.356], [5.508, 5.183, 10.702], [4.688, 10.034, 7.698], [3.158, 9.321, 9.787], [10.03, 8.529, 12.943], [0.795, 8.308, 9.802], [0.905, 0.258, 10.581], [10.065, 7.369, 7.678], [2.804, 2.816, 5.078], [7.881, 3.848, 8.273], [4.645, 0.832, 10.176], [1.081, 1.756, 11.221], [1.689, 9.894, 7.088], [1.978, 3.761, 7.354], [2.929, 5.139, 11.163], [7.395, 6.77, 9.917], [3.549, 8.567, 5.808], [7.71, 10.076, 7.745], [1.743, 9.357, 10.565], [0.782, 4.691, 13.809], [2.926, 2.761, 8.223], [8.186, 3.61, 5.059], [1.425, 3.113, 5.969], [5.806, 8.952, 9.748], [8.582, 1.392, 11.64], [3.463, 0.208, 15.664], [7.147, 8.298, 10.366], [5.017, 0.74, 12.798], [7.413, 2.292, 12.37], [0.909, 9.338, 13.307], [9.304, 6.249, 5.315], [7.235, 2.443, 5.733], [7.643, 9.903, 6.134], [7.726, 0.898, 5.443], [1.21, 3.227, 10.458], [10.063, 2.005, 11.819], [0.268, 4.088, 5.399], [0.856, 7.983, 5.5], [7.672, 4.342, 23.664], [8.746, 8.212, 15.373], [1.128, 2.59, 23.288], [8.823, 0.836, 19.988], [7.669, 0.843, 23.66], [-0.344, 9.591, 21.903], [9.042, 7.84, 22.19], [3.521, 7.958, 20.069], [3.596, 4.271, 19.998], [-0.346, 2.592, 21.901], [4.766, 0.962, 18.518], [6.299, 7.864, 19.433], [8.428, 1.929, 17.749], [2.379, 9.597, 21.705], [6.305, 5.048, 18.804], [1.128, 9.59, 23.291], [1.128, 6.089, 23.284], [6.379, 6.09, 23.292], [0.738, 0.774, 16.223], [2.024, 2.608, 19.613], [3.794, 7.842, 22.187], [2.108, 9.514, 19.647], [2.422, 7.842, 23.657], [7.404, 9.613, 19.616], [7.77, 6.151, 19.47], [8.79, 8.049, 20.04], [6.375, 2.59, 23.289], [1.068, 3.152, 14.134], [7.542, 2.455, 19.535], [7.994, 3.064, 16.113], [-0.021, 0.841, 23.717], [6.23, 0.847, 19.948], [2.422, 4.34, 23.655], [9.042, 0.84, 22.189], [-0.315, 0.843, 18.11], [5.231, 7.844, 23.717], [4.904, 2.589, 21.899], [8.71, 9.58, 17.911], [3.524, 0.828, 20.104], [0.795, 9.478, 17.926], [4.629, 4.238, 18.139], [2.381, 6.092, 21.701], [6.956, 9.761, 14.574], [4.907, 6.092, 21.902], [3.79, 0.84, 22.189], [-0.019, 4.343, 23.714], [5.701, 7.685, 16.509], [7.63, 9.591, 21.706], [6.377, 9.591, 23.289], [9.04, 4.341, 22.19], [7.672, 7.84, 23.662], [4.672, 8.014, 18.16], [-0.019, 7.838, 23.715], [2.226, 6.007, 19.641], [7.189, 8.888, 16.463], [8.278, 0.104, 12.628], [0.087, 7.07, 16.632], [2.95, 7.803, 16.591], [8.576, 4.171, 19.988], [7.629, 6.091, 21.706], [-0.343, 6.09, 21.895], [5.23, 4.34, 23.714], [3.396, 2.487, 18.106], [0.42, 2.713, 18.262], [3.793, 4.34, 22.185], [5.228, 0.84, 23.715], [2.375, 2.586, 21.702], [2.421, 0.842, 23.665], [1.022, 4.395, 19.935], [7.626, 2.594, 21.705], [1.064, 7.698, 19.51], [4.908, 9.592, 21.896], [0.313, 1.664, 14.667], [1.487, 8.781, 14.715], [0.664, 0.398, 13.522], [6.676, 1.041, 13.646], [-0.492, 7.834, 18.144], [8.695, 6.097, 15.6], [8.106, 7.096, 17.482], [2.147, 9.738, 16.207], [9.291, 4.464, 16.941], [1.021, 0.768, 19.685], [2.611, 5.948, 16.269], [5.972, 2.62, 18.12], [7.27, 4.933, 15.595], [3.434, 9.765, 18.096], [6.044, 9.924, 17.877], [0.627, 5.082, 12.235], [9.784, 6.044, 18.943], [1.932, 5.616, 14.565], [-0.073, 4.458, 18.351], [9.922, 5.221, 14.503], [6.421, 2.033, 15.15], [3.803, 6.179, 18.31], [1.555, 5.197, 17.651], [4.035, 4.782, 16.254], [9.122, 2.056, 14.942], [8.217, 8.472, 13.432]]}, "run_times": ["melt and quench of 2 cells with the learned potential PET-MAD, 64 runs (170 atoms): 2,141 to 6,332 s each on 4 vCPUs (AMD EPYC, Intel Xeon).", "r²SCAN relaxation, 128 runs (170 atoms): 119 to 1,205 s each on 16 vCPUs (AMD EPYC, Intel Xeon).", "HSE06 single point, 4 runs (170 atoms): 407 to 812 s each on 16 vCPUs (AMD EPYC)."]}